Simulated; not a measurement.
{"formula": "MnPuCl6", "space_group": "C2/m", "property": "refractive index and optical absorption", "method": {"name": "r²SCAN+U+rVV10 by independent particles, moved to HSE06's gap, without excitons, local fields, phonons or spin–orbit coupling", "program": "dft", "known_error": "We have no test on magnets, and in our tests on 54 other crystals with direct gaps over 1.2 eV, it missed the refractive index measured below the gap by 3% on average."}, "notes": ["Spin–orbit coupling, which is left out, splits a partly filled f shell, and may change the gap and this spectrum markedly.", "The onsets share the error of HSE06's gap. We have no test on such magnets, and in our tests on four magnetic dioxides of actinides HSE06 missed the measured gap by 0.3 eV on average.", "The remaining notes are on the crystal's structure and ground state.", "A partly filled 5f shell has several states in r²SCAN, and a calculation can end in one that is up to 0.1 eV per atom above the lowest, with another gap and another ranking of the magnetic orders.", "r²SCAN puts the filled 5f levels of plutonium too high and the empty ones too low, so the real gap may be much wider than r²SCAN's, as it was by 1.5 to 2 eV in our tests of three dioxides.", "r²SCAN+U+rVV10 can choose the wrong magnetic order, or give one to a crystal that really has none."], "caution": "The crystal's structure or ground state is in some doubt; see the notes after the results.", "values": {"refractive_index_at_long_wavelengths": 1.99, "electronic_permittivity": 3.98, "refractive_index_at_589_nm": 2.24, "refractive_index_at_589_nm_by_polarisation": {"along b": 1.92, "at 54° from a": 2.06, "at 36° from c": 2.74}, "birefringence_at_long_wavelengths": 0.289, "birefringence_at_589_nm": 0.817, "abbe_number": null, "onset_of_direct_absorption_at_1_per_μm_eV": 1.97, "onset_above_band_gap_eV": 0.16, "onset_of_direct_absorption_at_10_per_μm_eV": 2.72, "direct_absorption_at_589_nm_per_μm": 8.5, "efficiency_of_an_ideal_solar_cell_0.5_μm_thick_by_direct_absorption_percent": 20.6}, "structure": {"cell": {"a": 6.386, "b": 10.85, "c": 6.368, "beta": 107.15}, "sites": [["Mn", "2a", 0, 0, 0], ["Pu", "2d", 0, 0.5, 0.5], ["Cl", "4i", 0.2493, 0, 0.7529], ["Cl", "8j", 0.2395, 0.1596, 0.2419]], "relaxed_in": "r²SCAN+U+rVV10 (U = 1.7 eV on Mn)", "starting_structure": "a calculated one from the Alexandria database"}, "ground_state": {"method": "r²SCAN+U+rVV10", "program": "dft", "energy_above_hull_meV_per_atom": 35, "magnetic_order": "antiferromagnetic"}, "notes_on_the_results": {"notes": ["Every transition is moved up by 0.98 eV, which makes the least direct gap 1.82 eV, as in HSE06. That is also its band gap, to within 0.02 eV.", "The transition across r²SCAN+U+rVV10's least direct gap is forbidden or nearly so: its Kane energy 2|p|²/m is under 0.01 eV. No transition at that point up to 3.0 eV higher has a mean Kane energy of 1 eV.", "Some polarisation reaches 1 per μm at 1.89 eV, and at 2.68 eV all of them do, a spread of 0.79 eV. The first polarisation lies at 46° from b and the last at 34° from b, 64° apart. In between, the strongest absorption falls back to 0.90 per μm, at 2.44 eV.", "Up to 9 eV, the mean ε₂, smoothed by 0.1 eV, has 8 peaks, of which the lowest in energy and the most prominent are 1.6 at 2.1 eV, 2.0 at 2.8 eV, 2.9 at 6.9 eV and 3.2 at 8.3 eV.", "Light of 589 nm lies above the direct gap, so the index there is the real part of a complex one, which we haven't tested and which can change fast with the wavelength. The mean index doesn't rise from 656 nm to 486, where it is 2.23 and 2.16, so it has no Abbe number.", "The mean indices, the absorption, its onsets and the efficiency are from n and k averaged over the three principal polarisations, whose permittivities are the eigenvalues of the complex tensor. The electronic permittivity is the mean of those eigenvalues in the static limit, and so needn't be the mean index squared. At 589 nm the three polarisations have indices of 1.92, 2.05 and 2.74, and coefficients 4πk/λ of 0.41, 0.70 and 24 per μm. The onsets that are given for single polarisations are for linear ones, which needn't be these. Where the polarisations differ much, a real film or powder can be far from their mean, depending on its grains' size and orientation.", "Sunlight (AM1.5G) offers 19.4 mA/cm² above the band gap of 1.81 eV, of which a film 500 nm thick on a mirror, with no reflection at its front, absorbs 14.9. With only the radiative loss of a perfect absorber with that gap, a film's efficiency would be 20.6%. That is as uncertain as the absorption near the edge.", "The shift exceeds the gap that it corrects, so the strength of the absorption near the edge is uncertain. Where that absorption is strong, the index is uncertain too, even at long wavelengths. In a magnet one shift for all transitions is crude, and those within an ion's own shell, which colour many such crystals, are missing. Local fields would lower the index and the absorption most for light polarised perpendicular to its layers. In our tests on four layered semiconductors, that index less the one within the layers was 0.2 to 0.6 too high, so a large birefringence may be half the real one, and a small one many times too small or of the wrong sign. With Pu, spin–orbit coupling could lower the edge by anything from almost nothing to about 1.2 eV, and no value from this spectrum is corrected for that. If p, d or f levels of Pu form a band edge, spin–orbit coupling mixes them, which can brighten a weak or forbidden transition, though not one that parity forbids, and can shrink the spread between polarisations. r²SCAN+U+rVV10 misplaces the f levels of Pu, so the transitions from or to them are unreliable.", "The remaining notes are on the crystal's structure and ground state.", "The ground state's moments on plutonium are the spins alone, without the orbital moments that spin–orbit coupling brings. The real moments on plutonium, and their order, may be quite different, or they may vanish."]}, "run_times": {"this_property": ["HSE06 single point with band energies, 2 runs (16 atoms, 18 k-points, bands at 9 k-points, spin-polarised): 13 min each on 16 vCPUs (AMD EPYC).", "PBEsol+U single point, 2 runs (16 atoms, 8 k-points, spin-polarised): 21 s each on 4 vCPUs (Intel Xeon).", "PBEsol+U search for the lowest filling of the orbitals (16 atoms, 8 k-points, spin-polarised, light settings): 94 s on 4 vCPUs (Intel Xeon).", "r²SCAN+U+rVV10 single point with independent-particle optics, 2 runs (16 atoms, 96 k-points, spin-polarised): 2.4 min (1 k-point for the optics, 59 empty bands) and 17 min (110 empty bands, k·p interpolation between the k-points) on 16 vCPUs.", "Together these used 12 vCPU-hours."]}}